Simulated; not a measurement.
{"subject": "Diffusion of N along the coherent interface of W(001) with TiN(001)", "series": ["Solutes and the host's own atoms diffusing along the coherent interface of W(001) with TiN(001), in which the moving element changes", "Diffusion of N along interfaces of W (bcc), in which the liner or cap changes"], "method": "Plane-wave PAW r²SCAN, at a cutoff of 510 eV, with no spin–orbit coupling, zero-point energy, tunnelling or entropy. The periodic cell has 136 sites and one defect, 9.0 Å from its images. Its size is fixed, as are the atoms at its second interface, 15.0 Å away through the W and 8.7 Å on the other side. The perfect crystal's cell has 128 sites, and meshes that are about as dense. A learned potential proposed the defect's forms and the hops between them, some of several atoms at once, from 4.5 Å into the W, where heights are negative, to 1.0 Å beyond the interface. The guest wasn't tried on the sites of the TiN or inside that, where it may lie lower. An optimiser of ours then relaxed on r²SCAN's forces the forms that might be lowest, and the forms and saddles of the lowest routes, aiming at 0.03 eV/Å, on 5 k-points and with a Gaussian smearing of 0.25 eV. Those runs had no spin. Hops in which atoms pass from site to site in a ring round the cell were left out. Each relaxed hop was traced from end to end, in steps that move no atom by more than about 1 Å, so a short one may have no points but its ends and its top. No frequencies were calculated. Each energy is a single point on 32 k-points, with a search for lower electronic states, extrapolated from a smearing of 0.15 eV. There the program solves a few k-points and interpolates to the rest, and the search's trials take a coarser mesh. The other methods are such single points on r²SCAN's deciding structures, on 32 k-points, scaled to their own volume of W: PBEsol (480 eV, lengths × 0.9952) and RPBE (480 eV, lengths × 1.0091). Lengths, charges and moments are r²SCAN's. A route is a chain of hops that carries N on without end, at least partly along the named direction, and its migration barrier is its highest point over that defect's lowest form. Each activation energy counts from the lowest state in its own cell, so where the interface binds the mover it can have a higher one than the crystal and still carry more. An activation energy adds the cost of forming that defect from the lowest state of N in the same cell, with the host's atoms taken from or given to the perfect crystal. N was made to travel only as an interstitial.", "known_errors": "In random cases without a gap, a second search, twice as hard and on another potential, changed the easiest direction's value by 0.03 eV on average (2% of the mean value), and by over 0.1 eV in 4 of 32, and the other direction's by 0.02 eV on average (1% of the mean value), and by over 0.1 eV in 3 of 32. In tests, mostly of metals' grain boundaries, a new search in a cell of about twice the area changed the easiest direction's value by 0.15 eV on average (8% of the mean value), and by over 0.1 eV in 7 of 12, and the other direction's by 0.13 eV on average (6% of the mean value), and by over 0.1 eV in 3 of 11. One ordered boundary or interface at 0 K isn't a real one, which is more disordered and has many routes.", "lab_check": "This sort missed its lab check, of activation energies along wires' interfaces. Differences between liners or caps were off by 0.39 eV, or 128% of their measured size. Real liners and caps are often amorphous, and ours are crystals.", "clean_interface": {"method": "r²SCAN", "surface_cells_of_wire_and_partner": [1, 1], "angle_between_their_shortest_lattice_vectors_deg": 0.0, "wire_strain_percent": 0, "partner_principal_strains_percent": [5.9, 5.9], "wire_thickness_A": 15.0, "partner_thickness_A": 8.7, "wire_atoms_in_a_full_layer": 8, "wire_atoms_added_at_the_interface": 0, "wires_outer_layers": [{"atoms": 8, "spacing_from_the_partners_first_layer_A": 1.96}], "pairs_across_the_interface": {"W-N": {"shortest_A": 2.02, "within_2.8_A": {"pairs_per_nm2": 10.0, "mean_A": 2.02}}, "W-Ti": {"shortest_A": 2.93, "within_3.86_A": {"pairs_per_nm2": 49.8, "mean_A": 3.03}}}, "work_of_separation_J_m2": 5.52, "work_of_parting_one_layer_within_the_wire_J_m2": 8.36, "found_by": "learned potentials' searches over translations and the number of the wire's atoms, with the lowest forms relaxed in r²SCAN. The orientation and termination were chosen, and the interface was kept sharp."}, "in_the_perfect_crystal": [{"defect": "N on a site", "searched": {"PET-MAD": {"starts": 5, "forms": 1}, "r²SCAN": {"forms": 1}}, "forms": [{"form": "A", "N": {"neighbours_A": {"W": [2.04, 2.14, 2.14, 2.14, 2.15]}, "next_atom_beyond_those_A": 3.46, "Voronoi_volume_A3": 13.1, "from_the_nearest_W_site_A": 1.36, "Bader_charge_e": -1.5}, "over_the_lowest_form_eV": {"r²SCAN": 0.0}}], "lowest_form_over_the_lowest_state_of_N_here_eV": {"r²SCAN": 0.93, "PBEsol": 0.8, "RPBE": 0.73}}, {"defect": "N as an interstitial", "searched": {"PET-MAD": {"starts": 18, "forms": 1, "paths": 9}, "r²SCAN": {"forms": 1, "paths": 1}}, "forms": [{"form": "A", "N": {"neighbours_A": {"W": [1.91, 1.91, 2.21, 2.21, 2.21, 2.21]}, "next_atom_beyond_those_A": 3.56, "Voronoi_volume_A3": 9.4, "Bader_charge_e": -1.66}, "over_the_lowest_form_eV": {"r²SCAN": 0.0}}], "lowest_form_over_the_lowest_state_of_N_here_eV": {"r²SCAN": 0.0, "PBEsol": 0.0, "RPBE": 0.0}, "main_hops": [{"hop": 1, "between_forms": ["A", "A"], "atoms_that_move_A": [["N", 1.59]], "N_at_the_top": {"neighbours_A": {"W": [1.95, 1.95, 1.95, 1.95]}, "next_atom_beyond_those_A": 2.89, "Voronoi_volume_A3": 10.0, "Bader_charge_e": -1.54}, "top_over_its_two_ends_eV": {"r²SCAN": [0.82, 0.82]}, "top_over_the_lowest_form_eV": {"r²SCAN": 0.82}}], "lowest_route_in_any_direction": {"hops_in_a_repeat": 2, "repeat_A": 3.17, "highest_hop": 1, "migration_barrier_eV": {"r²SCAN": 0.82, "PBEsol": 0.76, "RPBE": 0.68}}}], "at_the_interface": [{"defect": "N on a site", "searched": {"PET-MAD": {"starts": 11, "forms": 2}, "r²SCAN": {"forms": 1}}, "forms": [{"form": "A", "N": {"height_A": -1.02, "neighbours_A": {"W": [2.08, 2.09, 2.09, 2.1], "Ti": [2.09]}, "next_atom_beyond_those_A": 3.02, "Voronoi_volume_A3": 12.5, "from_the_nearest_W_site_A": 1.46, "Bader_charge_e": -1.59}, "over_the_lowest_form_eV": {"r²SCAN": 0.0}}], "lowest_form_over_the_lowest_state_of_N_here_eV": {"r²SCAN": 2.23, "PBEsol": 2.12, "RPBE": 1.94}}, {"defect": "N as an interstitial", "searched": {"PET-MAD": {"starts": 76, "forms": 11, "paths": 40}, "r²SCAN": {"forms": 3, "paths": 2}}, "forms": [{"form": "A", "N": {"height_A": -0.79, "neighbours_A": {"Ti": [1.97], "W": [1.97, 2.2, 2.2, 2.2, 2.2]}, "next_atom_beyond_those_A": 2.91, "Voronoi_volume_A3": 9.6, "Bader_charge_e": -1.65}, "over_the_lowest_form_eV": {"r²SCAN": 0.0}}, {"form": "B", "N": {"height_A": -1.03, "neighbours_A": {"W": [1.89, 1.89, 2.14, 2.14]}, "next_atom_beyond_those_A": 2.49, "Voronoi_volume_A3": 9.9, "Bader_charge_e": -1.59}, "over_the_lowest_form_eV": {"r²SCAN": 0.98}}], "lowest_form_over_the_lowest_state_of_N_here_eV": {"r²SCAN": 0.0, "PBEsol": 0.0, "RPBE": 0.0}, "main_hops": [{"hop": 1, "between_forms": ["A", "B"], "atoms_that_move_A": [["N", 1.6]], "N_at_the_top": {"height_A": -0.71, "neighbours_A": {"W": [1.93, 1.93, 2.09], "Ti": [2.01]}, "next_atom_beyond_those_A": 2.55, "Voronoi_volume_A3": 10.0, "Bader_charge_e": -1.52}, "top_over_its_two_ends_eV": {"r²SCAN": [1.56, 0.58]}, "top_over_the_lowest_form_eV": {"r²SCAN": 1.56}}], "lowest_route_along_[010]": {"hops_in_a_repeat": 4, "repeat_A": {"[010]": 3.17, "[-100]": 3.17}, "highest_hop": 1, "migration_barrier_eV": {"r²SCAN": 1.56, "PBEsol": 1.51, "RPBE": 1.37}}, "lowest_route_along_[-100]": {"hops_in_a_repeat": 4, "repeat_A": {"[010]": 3.17, "[-100]": 3.17}, "highest_hop": 1, "migration_barrier_eV": {"r²SCAN": 1.56, "PBEsol": 1.51, "RPBE": 1.37}}}], "result": {"in the perfect crystal": {"carried_in_r²SCAN_by": "N as an interstitial", "activation_energy_eV": {"r²SCAN": 0.82, "PBEsol": 0.76, "RPBE": 0.68}}, "along [010]": {"carried_in_r²SCAN_by": "N as an interstitial", "activation_energy_eV": {"r²SCAN": 1.56, "PBEsol": 1.51, "RPBE": 1.37}}, "along [-100]": {"carried_in_r²SCAN_by": "N as an interstitial", "activation_energy_eV": {"r²SCAN": 1.56, "PBEsol": 1.51, "RPBE": 1.37}}, "segregation_energy_eV_negative_if_bound": {"r²SCAN": -1.61, "PBEsol": -1.57, "RPBE": -1.44}, "easiest_top_over_the_lowest_state_in_the_perfect_crystal_eV": {"r²SCAN": -0.04, "PBEsol": -0.05, "RPBE": -0.08}, "easiest_direction_less_the_perfect_crystal_eV": {"r²SCAN": 0.74, "PBEsol": 0.75, "RPBE": 0.69}, "agreement": "The methods agree on the sign. In r²SCAN, PBEsol and RPBE the activation energy is higher along the interface. They span 0.06 eV, or 8% of the largest.", "with_the_segregation_energy_counted": {"about": "That difference plus the segregation energy is the change in the activation energy of the flux of N, while it's dilute and in equilibrium with the perfect crystal. A strongly bound one soon fills its sites, and then gains less.", "easiest_direction_less_the_perfect_crystal_eV": {"r²SCAN": -0.87, "PBEsol": -0.82, "RPBE": -0.75}, "agreement": "The methods agree on the sign. In r²SCAN, PBEsol and RPBE that flux has a lower activation energy along the interface. They span 0.12 eV, or 14% of the largest."}, "log10_rates": {"about": "The common logarithm of (kT/h) exp(−E/kT), per second, with that activation energy as E. The prefactor is assumed, and entropies and correlation are left out, so it may be off by a few powers of ten.", "at_100_C": {"easiest direction": {"r²SCAN": -8.2, "PBEsol": -7.5, "RPBE": -5.6, "spread": 2.6}, "perfect crystal": {"r²SCAN": 1.8, "PBEsol": 2.6, "RPBE": 3.7, "spread": 1.9}}, "at_400_C": {"easiest direction": {"r²SCAN": 1.5, "PBEsol": 1.8, "RPBE": 2.9, "spread": 1.4}, "perfect crystal": {"r²SCAN": 7.0, "PBEsol": 7.5, "RPBE": 8.1, "spread": 1.1}}}}, "structures": {"of": "N as an interstitial, at the interface, relaxed in r²SCAN", "cell_A": [[6.3378, 6.3378, 0.0], [-6.3378, 6.3378, 0.0], [0.0, 0.0, 23.6875]], "interface_at_z_A": 11.84, "symbols": "W W W W Ti N Ti N Ti N Ti N W W W W Ti N Ti N Ti N Ti N W W W W W W W W W W W W W W W W W W W W W W W W W W W W W W W W Ti N Ti N Ti N Ti N Ti N Ti N Ti N Ti N Ti N Ti N Ti N Ti N W W W W W W W W W W W W W W W W W W W W W W W W W W W W W W W W Ti N Ti N Ti N Ti N Ti N Ti N Ti N Ti N Ti N Ti N Ti N Ti N N", "lowest_form_A": [[-4.54, 7.7, 21.98], [1.37, 4.97, 21.98], [-1.37, 4.54, 21.98], [-1.8, 8.14, 21.98], [1.67, 4.66, 19.01], [0.1, 3.07, 18.94], [1.5, 1.67, 19.01], [3.07, 3.27, 18.94], [-1.5, 7.83, 19.01], [-3.07, 6.24, 18.94], [-1.67, 4.84, 19.01], [-0.1, 6.44, 18.94], [-1.37, 10.87, 21.98], [4.54, 8.14, 21.98], [1.8, 7.7, 21.98], [1.37, 11.31, 21.98], [4.84, 7.83, 19.01], [3.27, 6.24, 18.94], [4.66, 4.84, 19.01], [6.24, 6.44, 18.94], [1.67, 11.0, 19.01], [0.1, 9.41, 18.94], [1.5, 8.01, 19.01], [3.07, 9.6, 18.94], [3.13, 3.2, 23.5], [0.03, 3.13, 23.5], [-0.04, 6.37, 23.5], [-3.14, 6.3, 23.5], [-4.75, 7.91, 1.4], [1.58, 4.76, 1.4], [-1.58, 4.74, 1.4], [-1.59, 7.93, 1.4], [3.17, 3.17, 2.98], [-0.0, 3.17, 2.97], [-0.0, 6.34, 2.98], [-3.17, 6.34, 2.98], [-1.59, 4.75, 4.55], [-1.59, 7.92, 4.55], [-4.75, 7.92, 4.55], [1.58, 4.76, 4.55], [-0.0, 6.34, 6.14], [-3.17, 6.34, 6.14], [3.17, 3.17, 6.14], [-0.0, 3.17, 6.1], [-1.6, 4.77, 7.69], [-1.58, 7.92, 7.72], [1.6, 1.57, 7.69], [1.6, 4.77, 7.69], [-0.0, 6.34, 9.33], [-3.17, 6.34, 9.35], [3.17, 3.17, 9.33], [-0.0, 3.17, 9.08], [-1.55, 4.72, 10.86], [-1.6, 7.91, 10.85], [1.55, 1.62, 10.86], [1.55, 4.72, 10.86], [0.01, 3.16, 13.02], [1.58, 4.75, 12.9], [3.18, 3.18, 12.78], [1.58, 1.59, 12.9], [-3.17, 6.34, 12.73], [-1.59, 7.92, 12.88], [-0.01, 6.36, 12.78], [-1.59, 4.76, 12.9], [1.67, 4.82, 14.89], [0.02, 3.14, 14.96], [1.66, 1.52, 14.89], [3.17, 3.18, 14.88], [-1.57, 7.94, 14.85], [-3.17, 6.33, 14.87], [-1.68, 4.84, 14.88], [-0.01, 6.36, 14.87], [-0.06, 3.24, 16.97], [1.56, 4.79, 16.98], [-3.12, 9.46, 16.97], [-4.71, 7.88, 16.98], [-3.2, 6.37, 16.98], [-1.61, 7.95, 16.97], [0.03, 6.3, 16.96], [-1.57, 4.74, 16.97], [6.3, 6.37, 23.5], [3.2, 6.3, 23.5], [3.13, 9.54, 23.5], [0.03, 9.47, 23.5], [-1.58, 11.08, 1.4], [4.74, 7.93, 1.4], [1.59, 7.91, 1.4], [1.58, 11.1, 1.4], [6.34, 6.34, 2.98], [3.17, 6.34, 2.98], [3.17, 9.51, 2.98], [-0.0, 9.51, 2.98], [1.58, 7.92, 4.56], [1.58, 11.09, 4.55], [-1.58, 11.09, 4.55], [4.75, 7.92, 4.55], [3.16, 9.51, 6.14], [-0.0, 9.51, 6.15], [6.34, 6.33, 6.14], [3.17, 6.34, 6.14], [1.58, 7.92, 7.72], [1.58, 11.09, 7.72], [4.75, 4.75, 7.72], [4.73, 7.9, 7.69], [3.17, 9.51, 9.33], [-0.0, 9.51, 9.35], [6.34, 6.34, 9.33], [3.17, 6.34, 9.35], [1.59, 7.91, 10.85], [1.59, 11.1, 10.85], [4.74, 4.76, 10.85], [4.78, 7.96, 10.86], [3.17, 6.33, 12.73], [4.75, 7.92, 12.9], [6.33, 6.33, 12.78], [4.75, 4.76, 12.88], [0.0, 9.5, 12.73], [1.58, 11.09, 12.88], [3.14, 9.51, 12.78], [1.58, 7.92, 12.88], [4.68, 7.84, 14.89], [3.18, 6.33, 14.87], [4.76, 4.74, 14.86], [6.33, 6.33, 14.88], [1.57, 11.07, 14.85], [0.0, 9.5, 14.86], [1.57, 7.94, 14.85], [3.14, 9.52, 14.87], [3.11, 6.39, 16.98], [4.71, 7.95, 16.98], [0.05, 12.63, 16.97], [-1.55, 11.06, 16.97], [-0.04, 9.55, 16.98], [1.55, 11.12, 16.97], [3.21, 9.47, 16.96], [1.61, 7.9, 16.97], [-0.0, 3.17, 11.05]], "top_of_the_easiest_route_A": [[-4.54, 7.7, 21.98], [1.37, 4.97, 21.98], [-1.37, 4.54, 21.98], [-1.8, 8.14, 21.98], [1.67, 4.66, 19.01], [0.1, 3.07, 18.94], [1.5, 1.67, 19.01], [3.07, 3.27, 18.94], [-1.5, 7.83, 19.01], [-3.07, 6.24, 18.94], [-1.67, 4.84, 19.01], [-0.1, 6.44, 18.94], [-1.37, 10.87, 21.98], [4.54, 8.14, 21.98], [1.8, 7.7, 21.98], [1.37, 11.31, 21.98], [4.84, 7.83, 19.01], [3.27, 6.24, 18.94], [4.66, 4.84, 19.01], [6.24, 6.44, 18.94], [1.67, 11.0, 19.01], [0.1, 9.41, 18.94], [1.5, 8.01, 19.01], [3.07, 9.6, 18.94], [3.13, 3.2, 23.51], [0.03, 3.13, 23.51], [-0.04, 6.37, 23.51], [-3.14, 6.3, 23.51], [-4.75, 7.91, 1.41], [1.58, 4.76, 1.41], [-1.58, 4.74, 1.41], [-1.59, 7.92, 1.41], [3.17, 3.17, 2.98], [-0.0, 3.17, 2.99], [-0.0, 6.33, 2.98], [-3.17, 6.33, 2.98], [-1.59, 4.75, 4.57], [-1.59, 7.92, 4.56], [-4.75, 7.92, 4.56], [1.58, 4.75, 4.57], [-0.0, 6.33, 6.15], [-3.17, 6.34, 6.15], [3.17, 3.17, 6.15], [-0.0, 3.17, 6.15], [-1.6, 4.75, 7.73], [-1.58, 7.91, 7.72], [1.58, 1.58, 7.7], [1.59, 4.75, 7.73], [-0.0, 6.35, 9.31], [-3.22, 6.36, 9.31], [3.18, 3.16, 9.33], [-0.0, 3.17, 9.3], [-1.81, 4.8, 10.88], [-1.58, 7.88, 10.85], [1.6, 1.56, 10.84], [1.8, 4.8, 10.88], [0.01, 3.04, 12.8], [1.7, 4.81, 12.93], [3.18, 3.18, 12.77], [1.59, 1.59, 12.88], [-3.21, 6.36, 12.8], [-1.58, 7.91, 12.88], [-0.01, 6.3, 12.78], [-1.7, 4.81, 12.93], [1.65, 4.78, 14.87], [0.02, 3.16, 14.87], [1.6, 1.57, 14.87], [3.18, 3.18, 14.88], [-1.57, 7.94, 14.85], [-3.18, 6.34, 14.89], [-1.65, 4.8, 14.87], [-0.01, 6.34, 14.86], [-0.05, 3.21, 16.95], [1.56, 4.79, 16.98], [-3.13, 9.46, 16.97], [-4.73, 7.9, 16.97], [-3.22, 6.38, 16.97], [-1.62, 7.95, 16.97], [0.04, 6.28, 16.96], [-1.56, 4.73, 16.97], [6.3, 6.37, 23.51], [3.2, 6.3, 23.51], [3.13, 9.54, 23.51], [0.03, 9.47, 23.51], [-1.58, 11.08, 1.41], [4.74, 7.93, 1.41], [1.59, 7.91, 1.41], [1.58, 11.1, 1.41], [6.34, 6.34, 2.98], [3.17, 6.34, 2.98], [3.17, 9.5, 2.98], [-0.0, 9.5, 2.98], [1.58, 7.92, 4.56], [1.58, 11.09, 4.56], [-1.58, 11.08, 4.56], [4.75, 7.92, 4.56], [3.16, 9.51, 6.15], [-0.0, 9.5, 6.15], [6.34, 6.34, 6.15], [3.17, 6.33, 6.15], [1.57, 7.91, 7.72], [1.57, 11.08, 7.72], [4.76, 4.74, 7.72], [4.75, 7.92, 7.7], [3.15, 9.5, 9.33], [-0.0, 9.5, 9.35], [6.34, 6.35, 9.33], [3.21, 6.36, 9.32], [1.58, 7.88, 10.86], [1.55, 11.08, 10.86], [4.78, 4.74, 10.86], [4.74, 7.91, 10.84], [3.22, 6.36, 12.8], [4.76, 7.93, 12.88], [6.33, 6.35, 12.77], [4.78, 4.75, 12.88], [0.0, 9.47, 12.76], [1.56, 11.08, 12.88], [3.14, 9.52, 12.77], [1.58, 7.91, 12.88], [4.74, 7.9, 14.87], [3.2, 6.34, 14.89], [4.77, 4.74, 14.86], [6.33, 6.34, 14.88], [1.56, 11.07, 14.86], [0.0, 9.49, 14.87], [1.57, 7.94, 14.85], [3.15, 9.51, 14.88], [3.12, 6.39, 16.97], [4.72, 7.96, 16.97], [0.05, 12.64, 16.97], [-1.55, 11.06, 16.98], [-0.05, 9.55, 16.97], [1.55, 11.12, 16.97], [3.22, 9.47, 16.97], [1.61, 7.89, 16.97], [-0.01, 4.17, 11.13]]}, "run_times": ["search for forms and paths on the learned potential PET-MAD, 12 runs (128 to 137 atoms): 2 to 322 s each on 8 vCPUs (AMD EPYC, Intel Xeon).", "search for forms and paths on the learned potential PET-MAD (137 atoms): 800 s on 16 vCPUs (AMD EPYC).", "force constants on the learned potential PET-MAD, from which DFT's optimiser starts, 6 runs (136 to 137 atoms): 30 to 45 s each on 8 vCPUs (AMD EPYC, Intel Xeon).", "r²SCAN relaxations of forms, paths and saddles in the DFT code, 6 runs (136 to 137 atoms): 22 to 46 s each on one H100.", "r²SCAN single point, with a search for lower electronic states, in the DFT code, 7 runs (128 to 137 atoms): 38 to 64 s each on one H100.", "PBEsol stresses of the perfect crystal, for its lattice, in the DFT code (1 atoms): 4 s on 16 vCPUs (AMD EPYC).", "PBEsol single point, with a search for lower electronic states, in the DFT code, 5 runs (129 to 137 atoms): 16 to 27 s each on one H100.", "RPBE stresses of the perfect crystal, for its lattice, in the DFT code (1 atoms): 5 s on 16 vCPUs (AMD EPYC).", "RPBE single point, with a search for lower electronic states, in the DFT code, 5 runs (129 to 137 atoms): 18 to 38 s each on one H100.", "r²SCAN single point, with a search for lower electronic states, in the DFT code, 2 runs (128 to 136 atoms): 710 to 835 s each on 16 vCPUs (AMD EPYC, Intel Xeon).", "PBEsol single point, with a search for lower electronic states, in the DFT code, 3 runs (128 to 136 atoms): 151 to 633 s each on 16 vCPUs (Intel Xeon, Intel Xeon 6975P-C).", "RPBE single point, with a search for lower electronic states, in the DFT code, 3 runs (128 to 136 atoms): 161 to 770 s each on 16 vCPUs (AMD EPYC 9755, Intel Xeon, Intel Xeon 6975P-C).", "r²SCAN relaxations of forms, paths and saddles in the DFT code, 3 runs (128 to 129 atoms): 402 to 772 s each on 8 vCPUs (AMD EPYC 9755)."]}